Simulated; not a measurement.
{"formula": "Pd3Pt4Cu2", "space_group": "C2/m", "property": "magnetic ground state among collinear orders", "method": {"name": "r²SCAN", "program": "dft", "known_error": "On metals with no moment on V to Ni or in an f shell in our tests, it told rightly whether a magnet has a net moment or is an antiferromagnet in 4 of 7, gave moments to 7 of 18 that have no magnetic order, and made weak magnets' moments several times too large. Its competing phases and elements may have used any of our builds. Put on one zero, their energies agreed within 0.13 meV per atom in nine of ten, but about one magnetic run in fifty ended in another state."}, "notes": ["The moments are spins alone, and a site's is that within a sphere whose radius is about 0.4 of its atom's shortest bond.", "A label such as Pd1 counts that element's sites, in the structure's order.", "The values with spin–orbit coupling rest on a further run, with no atom moved and the spins started along c. All the others leave it out."], "caution": "Some of these results are doubtful; see the notes after them.", "structure": {"cell": {"a": 8.666, "b": 3.85, "c": 8.225, "beta": 109.05}, "sites": [["Pd", "2a", 0, 0, 0], ["Pd", "4i", 0.3295, 0, 0.4439], ["Pt", "4i", 0.0047, 0, 0.67], ["Pt", "4i", 0.332, 0, 0.1104], ["Cu", "4i", 0.336, 0, 0.7784]], "relaxed_in": "r²SCAN", "starting_structure": "a calculated one from the Alexandria database"}, "values": {"magnetic_order": "ferromagnetic", "kind_of_order_is_decided_in_this_method": false, "net_moment_μB_per_formula_unit": 0.54, "magnetisation_T": 0.049, "site_moments_μB": {"Pd1": 0.1, "Pd2": 0.08, "Pt1": 0.07, "Pt2": 0.07}, "spin_polarisation_at_fermi_level_percent": -8, "with_spin_orbit": {"net_spin_moment_μB_per_formula_unit": 0.0}, "without_it_on_the_same_k_points": {"net_spin_moment_μB_per_formula_unit": 0.59}, "list_of_orders": [{"order": "parallel spins", "energy_meV_per_magnetic_atom": 0}, {"order": "no moments", "energy_meV_per_magnetic_atom": 0.2}]}, "ground_state": {"method": "r²SCAN", "program": "dft", "energy_above_hull_meV_per_atom": 24}, "notes_on_the_results": {"notes": ["By their coarse meshes of k-points, the list's energies can be several meV off.", "The polarisation is averaged over about 0.1 eV, and is negative since it favours the minority spin.", "The magnetic order is undecided, since the lowest states are too close to rank with confidence. One of them has no moments, and the values are for another. DFT often gives a metal weak moments that the real one lacks, so this one's may not be real.", "This is the lowest state found from 11 collinear starts. The list's distances and energies, per Pd or Pt atom, are from rougher runs with fewer k-points, on the structure relaxed from parallel spins. With the full k-points, and relaxed only where that promised a gain, the best other state lies 0.3 meV per Pd or Pt atom higher.", "Its states at the Fermi level have no value with spin–orbit coupling, since the ground state and the further runs with it and without it don't all have the same net moment, which may or may not be the coupling's doing.", "The moments vanish in a run with spin–orbit coupling, so the magnetic order that is given may exist only without it."]}}